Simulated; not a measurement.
{"formula": "VFe2Pd6", "space_group": "C2/m", "property": "plasma frequency and Fermi velocity", "method": {"name": "r²SCAN", "program": "The DFT code and BoltzTraP2 26.3.1", "known_error": "In our tests on 28 metals, its plasma frequencies missed the measured ones by 13% in the median and were mostly too high, most of all in the magnets Fe and FeSn, at 1.7 and 2.6 times the measured."}, "notes": ["BoltzTraP2 interpolated the bands from 1214 irreducible k-points. The sums over the Fermi surface are at 300 K, without spin–orbit coupling. The plasma frequency is Drude's, unscreened. All electrons are taken to have one mean free path λ, which isn't calculated. Correlations that make electrons heavier are left out.", "These are the figures of the magnetic order that is given, and can change much with that order.", "The remaining notes are on the crystal's structure and ground state.", "r²SCAN puts the magnetic metals Cr, Fe and Co too low in energy beside many of their compounds, so one that has been made can seem unstable, most of all where that element is among its competing phases.", "r²SCAN can give a metal moments that are too large, or that the real one lacks, and can choose the wrong order."], "values": {"plasma_frequency_eV": 3.73, "rms_fermi_velocity_1e5_m_per_s": 3.17, "resistivity_times_mean_free_path_1e-16_ohm_m2": 14.6, "lowest_plasma_frequency_eV": 3.38, "highest_plasma_frequency_eV": 4.07, "resistivity_times_mean_free_path_along_best_axis_1e-16_ohm_m2": 13.2, "resistivity_times_mean_free_path_along_worst_axis_1e-16_ohm_m2": 15.6, "spin_polarisation_of_current_percent": 48}, "structure": {"cell": {"a": 8.563, "b": 3.895, "c": 8.111, "beta": 107.74}, "sites": [["V", "2a", 0, 0, 0], ["Fe", "4i", 0.3289, 0, 0.7716], ["Pd", "4i", -0.0001, 0, 0.678], ["Pd", "4i", 0.3325, 0, 0.4423], ["Pd", "4i", 0.3374, 0, 0.1027]], "relaxed_in": "r²SCAN", "starting_structure": "a calculated one from the Alexandria database"}, "ground_state": {"method": "r²SCAN", "program": "dft", "energy_above_hull_meV_per_atom": 41, "magnetic_order": "ferrimagnetic"}, "notes_on_the_results": {"notes": ["The plasma frequency is 4.07 eV at 11° from a, 3.70 at 11° from the normal to the ab plane and 3.38 along b, with a root mean square of 3.73.", "The resistivity times λ is 13.2 × 10⁻¹⁶ Ω m² at 2° from a, 15.0 along b and 15.6 at 2° from the normal to the ab plane, with a harmonic mean of 14.6.", "The mean plasma frequency is 3.20 eV for the majority spin and 1.91 eV for the minority spin, which add in squares. In these sums the two spins have 0.14 and 0.62 states per eV and atom, with root-mean-square velocities of 6.38 and 1.80 × 10⁵ m/s. With one relaxation time, the current's spin polarisation is 48%, in favour of the majority spin.", "The remaining notes are on the crystal's structure and ground state.", "The crystal lies 41 meV per atom above another structure of this formula, one from Alexandria in space group Fmmm."]}, "run_times": {"this_property": ["r²SCAN single point with band energies, 8 runs (9 atoms, 675 k-points, spin-polarised): from 20 s (bands at 404 k-points) to 35 s (bands at 259 k-points) on 16 vCPUs (AMD EPYC), summing to 3.8 min.", "BoltzTraP2, band interpolation and Boltzmann transport, 3 runs (9 atoms, 13 bands): from 11 s (164 irreducible k-points) to 17 s (1,214 irreducible k-points) on 4 vCPUs (AMD EPYC), summing to 41 s.", "Together these used 64 vCPU-minutes."]}}